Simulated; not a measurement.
{"formula": "SrLa2Se3", "space_group": "Immm", "property": "plasma frequency and Fermi velocity", "method": {"name": "r²SCAN+rVV10", "program": "The DFT code and BoltzTraP2 26.3.1", "known_error": "In our tests on 28 metals, its plasma frequencies missed the measured ones by 13% in the median and were mostly too high, most of all in the magnets Fe and FeSn, at 1.7 and 2.6 times the measured."}, "notes": ["BoltzTraP2 interpolated the bands from 1331 irreducible k-points. The sums over the Fermi surface are at 300 K, without spin–orbit coupling. The plasma frequency is Drude's, unscreened. All electrons are taken to have one mean free path λ, which isn't calculated. Correlations that make electrons heavier are left out."], "caution": "The crystal's structure or ground state is in some doubt; see the notes after the results.", "structure": {"cell": {"a": 4.301, "b": 6.117, "c": 13.062}, "sites": [["Sr", "2a", 0, 0, 0], ["La", "4i", 0, 0, 0.3344], ["Se", "2d", 0.5, 0, 0.5], ["Se", "4j", 0.5, 0, 0.167]], "relaxed_in": "r²SCAN+rVV10", "starting_structure": "a calculated one from the Alexandria database"}, "values": {"plasma_frequency_eV": 4.19, "rms_fermi_velocity_1e5_m_per_s": 6.57, "resistivity_times_mean_free_path_1e-16_ohm_m2": 18.9, "lowest_plasma_frequency_eV": 3.5, "highest_plasma_frequency_eV": 4.55, "resistivity_times_mean_free_path_along_best_axis_1e-16_ohm_m2": 16.7, "resistivity_times_mean_free_path_along_worst_axis_1e-16_ohm_m2": 24.8}, "ground_state": {"method": "r²SCAN+rVV10", "program": "dft", "energy_above_hull_meV_per_atom": 38, "magnetic_order": "none"}, "notes_on_the_results": {"notes": ["The plasma frequency is 4.55 eV along b, 4.44 along a and 3.50 along c, with a root mean square of 4.19. On their own k-mesh, these sums have 0.45 states per eV and atom at the Fermi level.", "The resistivity times λ is 16.7 × 10⁻¹⁶ Ω m² along a, 17.2 along b and 24.8 along c, with a harmonic mean of 18.9.", "The remaining notes are on the crystal's structure and ground state.", "Another structure of this formula, one from OQMD in space group P-3m1, lies 20 meV per atom below the crystal."]}, "run_times": {"this_property": ["r²SCAN+rVV10 single point with band energies (6 atoms, 243 k-points, bands at 93 k-points): 24 s on 4 vCPUs (Intel Xeon).", "r²SCAN+rVV10 single point with band energies, 6 runs (6 atoms, 243 k-points): from 7 s (bands at 320 k-points) to 16 s (bands at 1,331 k-points) on 16 vCPUs, summing to 68 s.", "BoltzTraP2, band interpolation and Boltzmann transport, 4 runs (6 atoms, 3 bands): from 4 s (484 irreducible k-points) to 10 s (1,331 irreducible k-points) on 4 vCPUs (AMD EPYC), summing to 24 s.", "Together these used 21 vCPU-minutes."]}}